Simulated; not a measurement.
{"formula": "Te", "space_group": "R-3", "property": "point defect", "of": {"defect": "interstitial H"}, "method": {"name": "HSE06 supercell at one k-point, with the atoms held where r²SCAN+rVV10 left them after a search in PBEsol, and corrected for its size", "program": "VASP 6.6.1, with our DFT code for the band gap and the permittivities, and pydefect 0.10.1 for the correction"}, "notes": ["Charges from +1 to −1 were calculated, in a supercell of 48 atoms whose images lie 12.2 Å apart. There, at one mean-value k-point, away from Γ, VASP relaxed ten defect structures with PBEsol, and then, with r²SCAN+rVV10, the best at each charge that the defect held. A relaxation stops, often at its first step in the second functional, once it is predicted to gain under 4 meV more in the first or 8 meV in the second, and that gain is counted. One that runs out of steps may have up to 50 meV left. The size correction (after Kumagai and Oba) uses a static permittivity of 20 to 68 by axis.", "Only the nearest neighbours are listed, so longer bonds may be left out.", "The remaining notes are on the crystal's structure and ground state.", "Without spin–orbit coupling, a narrow gap in r²SCAN+rVV10 of a compound of Sb, Te, Hg or Tl can be too wide as well as too narrow."], "structure": {"cell": {"a": 12.228, "c": 4.813}, "sites": [["Te", "18f", 0.0377, 0.2191, 0.1476]], "relaxed_in": "r²SCAN+rVV10", "starting_structure": "a calculated one from the Alexandria database"}, "values": {"host_band_gap_eV": 0.89, "stable_charges": [1, -1], "transition_levels": [{"charges": "+1/-1", "above_valence_band_eV": 0.56, "below_conduction_band_eV": 0.33}]}, "ground_state": {"method": "r²SCAN+rVV10", "program": "our DFT code", "energy_above_hull_meV_per_atom": 27, "magnetic_order": "none"}, "notes_on_the_results": {"notes": ["VASP then ran HSE06 on two of the defect's structures and on the perfect cell, with the atoms held. Those are the states that were stable in r²SCAN or might become so, and the hybrid hasn't tested any other charge. The valence-band top is the perfect cell's highest level, moved by r²SCAN's step from its k-point to the true top, and the gap of 0.9 eV is HSE06's by our DFT code. These values leave out spin–orbit coupling, which narrows the ground state's gap by 0.02 eV.", "As the Fermi level rises through the gap, the defect's charge goes from +1 to −1. (+1/−1) lies 0.56 eV above the valence-band top and 0.33 eV below the conduction-band bottom. It takes more than one electron at once (negative U), and there the charge 0 lies 0.33 eV higher by a hydrogen-like estimate.", "Counting from the valence-band top, the study from r²SCAN+rVV10's energies, in the same gap, has (+1/−1) at 0.51 eV.", "At a charge of +1, it has 1 Te at 1.71 Å. At a charge of −1, it has 1 Te at 1.78 Å, and one Te atom has moved 0.8 Å away from it.", "The remaining notes are on the crystal's structure and ground state.", "The crystal lies 27 meV per atom above another structure of this formula, a measured one (COD 9008580) in space group P3_221, whose strongest bonds, judged by their lengths, form chains."], "on_the_method": {"known_error": "This sort of defect wasn't checked systematically, but donors' levels deeper than 0.1 eV were 0.3 eV from measured ones on average, and anion vacancies' 0.5 eV."}}, "run_times": {"this_property": ["Our DFT code, r²SCAN single point, 2 runs (6 atoms): 6 s (54 k-points) and 9 s (200 k-points) on 4 vCPUs (AMD EPYC).", "Our DFT code, r²SCAN single point with band energies, 6 runs (6 atoms, 112 k-points): from 7 s (bands at 23 k-points) to 18 s (bands at 135 k-points) on 4 vCPUs (AMD EPYC), summing to 63 s.", "Our DFT code, HSE06 single point with band energies (6 atoms, 112 k-points, bands at 12 k-points): 2.9 min on 16 vCPUs (AMD EPYC).", "Our DFT code, r²SCAN single point with band energies (6 atoms, 112 k-points, bands at 4 k-points): 7 s on 4 vCPUs (AMD EPYC).", "Our DFT code, r²SCAN DFPT Γ-point phonons, permittivity and Born charges with their ground state (6 atoms, 200 k-points, 2,048-point k-mesh for the density and further k-points of its own for the field's response): 2.1 min on 16 vCPUs (AMD EPYC).", "pydefect, finite-size charge corrections, 12 runs: 1 to 2 s each on 4 vCPUs (Intel Xeon), summing to 23 s.", "Its runs, timed or not, include those on the perfect crystal, and the semilocal search for the defect's structures."]}}